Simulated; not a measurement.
{"formula": "BaFe2P2", "space_group": "I4/mmm", "property": "surface energy and work function", "of": {"face": "(1 0 1)", "termination": "half a plane of Ba, with Fe at 0.93 Å beneath it as cut"}, "method": {"name": "r²SCAN on a slab", "program": "dft", "known_error": "In our r²SCAN tests on four faces of Fe and Ni, work functions were 0.25 to 1.0 eV too low, and Fe's mean surface energy matched measurement; other magnets' are untested."}, "notes": ["Those differ slightly, which adds to the error of any difference between the runs, and can by itself fail a check.", "The slab was started in the crystal's magnetic order, and no other was tried at the face.", "The surface stress is rough: in our test on one face of a metal, it went from 0.8 to 1.9 N/m with the mesh and the thickness.", "The moments are sizes, for each element's outermost atoms, however deep those lie. Each is within a sphere whose radius is about 0.4 of its atom's shortest bond, so a change in that bond at the face changes the value by that alone.", "The cut leaves half of one plane on each side, and a face that ends in a whole plane can have very different values.", "The cut breaks 15.5 Ba–P (3.33 to 3.41 Å), 7.7 Fe–Fe (2.71 to 2.81 Å) and 7.7 Fe–P (2.31 Å) bonds per nm², for the two new faces together.", "The slab is bare and stoichiometric. A learned potential (PET-OMat) chose its cut and starting positions, from which r²SCAN relaxed it. A reconstruction may have been missed, and no other thickness was tried.", "The remaining notes are on the crystal's structure and ground state.", "In square sheets of Fe in tetrahedra, r²SCAN gives moments that are too large, and often a gap. Real crystals with such sheets are mostly metals, with smaller moments or, as in FeSe and LiFeAs, no magnetic order.", "r²SCAN can give a metal moments that are too large, or that the real one lacks, and can choose the wrong order."], "caution": "The crystal's structure or ground state is in some doubt; see the notes after the results.", "values": {"surface_energy_J_per_m2": 1.06, "work_function_eV": 2.43, "tensile_surface_stress_averaged_over_directions_N_per_m": -0.1, "outer_atoms_move_out_from_slab_middle_A": {"Ba": -0.2}, "moment_within_spheres_of_topmost_atoms_μB": {"Fe": 2.57}, "their_moment_within_spheres_in_the_crystal_μB": {"Fe": 2.55}}, "structure": {"cell": {"a": 3.899, "c": 12.69}, "sites": [["Ba", "2a", 0, 0, 0], ["Fe", "4d", 0, 0.5, 0.25], ["P", "4e", 0, 0, 0.3472]], "relaxed_in": "r²SCAN", "starting_structure": "a measured one from the Crystallography Open Database", "slab": {"atoms": 30, "thickness_A": 11.2, "surface_cell": {"a": 6.94, "b": 7.8, "gamma": 73.1}}}, "ground_state": {"method": "r²SCAN", "program": "dft", "energy_above_hull_meV_per_atom": 0, "magnetic_order": "antiferromagnetic"}, "notes_on_the_results": {"notes": ["The slab has a gap of 0.11 eV, at whose middle the Fermi level is taken.", "Another cut of this face gives 1.08 J/m².", "The remaining notes are on the crystal's structure and ground state.", "Its volume ends 5% larger than in the measured structure from which it began, which is beyond the usual error.", "In its magnetic order, a distortion strains the crystal by up to 1.8%, which is averaged out in the structure that is given."]}, "run_times": {"this_property": ["The learned potential PET-OMat, first guess at the structure, which DFT may not use (10 atoms): 11 s on 4 vCPUs (AMD EPYC).", "The learned potential PET-OMat, screening and relaxations of candidate slabs, 3 runs (at most 96 atoms): from 51 s (1 face) to 2.3 min (12 faces) on 16 vCPUs (AMD EPYC), summing to 4.1 min.", "r²SCAN relaxation in a fixed cell, 4 runs (spin-polarised, cell with vacuum): from 72 s (30 atoms, 30 k-points, 6 steps) to 4.1 min (30 atoms, 30 k-points, 7 steps) on 16 vCPUs (AMD EPYC), summing to 8.4 min.", "r²SCAN single point (20 atoms, 100 k-points, spin-polarised, cell with vacuum): 3.1 min on 16 vCPUs (AMD EPYC).", "r²SCAN single point, 6 runs (spin-polarised): from 37 s (10 atoms, 1,100 k-points) to 4.0 min (30 atoms, 56 k-points, cell with vacuum) on 16 vCPUs, summing to 11 min.", "r²SCAN single point with band energies (30 atoms, 56 k-points, bands at 20 k-points, spin-polarised, cell with vacuum): 4.3 min on 16 vCPUs (AMD EPYC).", "Together these used 8.3 vCPU-hours.", "These runs were for 4 cuts of its faces together."]}}